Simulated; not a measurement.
{"formula": "NbMnSi", "space_group": "Pnma", "property": "relaxed structure and formation energy", "method": {"name": "r²SCAN", "program": "dft", "known_error": "On magnetic metals in our tests, it missed measured formation enthalpies by 0.08 eV per atom and volumes by 2% on average. Its competing phases and elements may have used any of our builds. Put on one zero, their energies agreed within 0.13 meV per atom in nine of ten, but about one magnetic run in fifty ended in another state."}, "notes": ["A learned potential took the relaxation's first steps, and DFT finished it. No distortion of lower symmetry was looked for, except any that an order of spins or orbitals brings, so the crystal may be unstable against one.", "The hull is built from a list of measured and predicted phases of these elements, in the same method. Most of those were relaxed by a learned potential and then loosely by DFT, which in a few left the potential's cell as it was.", "In our tests the cohesive energies of 22 transition metals missed by 0.4 eV per atom on average, and a compound carries its elements' errors in proportion.", "The states at the Fermi level are averaged over about 0.1 eV.", "The formation energy is relative to bcc Nb, antiferromagnetic δ-Mn (lower in r²SCAN than its usual form) and diamond Si.", "r²SCAN can give a metal moments that are too large, or that the real one lacks, and can choose the wrong order."], "structure": {"cell": {"a": 6.351, "b": 3.545, "c": 7.521}, "sites": [["Nb", "4c", 0.0356, 0.25, 0.1737], ["Mn", "4c", 0.137, 0.25, 0.5619], ["Si", "4c", 0.2629, 0.25, 0.8703]], "relaxed_in": "r²SCAN", "before_relaxation": {"source": "a calculated one from the Open Quantum Materials Database", "space_group": "Pnma", "cell": {"a": 6.365, "b": 3.546, "c": 7.481}, "sites": [["Nb", "4c", 0.0335, 0.25, 0.1733], ["Mn", "4c", 0.1373, 0.25, 0.5618], ["Si", "4c", 0.2652, 0.25, 0.8706]]}}, "values": {"formation_energy_eV_per_atom": -0.61, "energy_above_hull_meV_per_atom": 0, "cohesive_energy_eV_per_atom": 5.39, "band_gap_eV": 0.0, "states_at_fermi_level_per_eV_per_atom": 0.3, "unenhanced_sommerfeld_coefficient_mJ_per_K2_per_mol_of_atoms": 0.7, "density_g_per_cm3": 6.9, "volume_Å3_per_atom": 14.11, "magnetic_order": "ferromagnetic", "kind_of_order_is_decided_in_this_method": true, "net_moment_μB_per_formula_unit": 2.12, "dimensions_of_bonding": 3, "is_polar": false, "nearest_neighbours_Å": {"Mn–Si": 2.37, "Nb–Si": 2.62}, "neighbours": {"Nb": "5 Si (2 at 2.62, 2 at 2.64 and 1 at 2.70 Å), 6 Mn at 2.86 to 3.09 Å and 4 Nb (2 at 3.19 and 2 at 3.38 Å)", "Mn": "4 Si (2 at 2.37, 1 at 2.43 and 1 at 2.45 Å), 2 Mn at 2.65 Å and 6 Nb at 2.86 to 3.09 Å", "Si": "4 Mn (2 at 2.37, 1 at 2.43 and 1 at 2.45 Å) and 5 Nb (2 at 2.62, 2 at 2.64 and 1 at 2.70 Å)"}, "shortest_distances_of_other_pairs_Å": {"Si–Si": 3.55}, "lowest_mixture_of_other_formulas": [{"formula": "Nb5Si3", "space_group": "I4/mcm", "share_of_atoms": 0.533, "formation_energy_eV_per_atom": -0.738, "structure_is_from": "the Materials Project"}, {"formula": "Mn3Si", "space_group": "I4/mmm", "share_of_atoms": 0.333, "formation_energy_eV_per_atom": -0.283, "structure_is_from": "our own calculations"}, {"formula": "Mn5Si3", "space_group": "P6_3/mcm", "share_of_atoms": 0.133, "formation_energy_eV_per_atom": -0.378, "structure_is_from": "the Materials Project"}], "energy_above_that_mixture_meV_per_atom": -72}, "measured": ["Measured on MnNbSi (P-62m): volume 14.07 Å³/atom (diffraction)."], "notes_on_the_results": {"notes": ["Another structure of this formula, a measured one (COD 1008919) in space group P-62m, lies 11 meV per atom above the crystal.", "The relaxed crystal is itself among the listed phases, one built by analogy with a form of NbFeSi.", "Its electrons could fill whole bands, but these overlap the next by at least 0.71 eV."]}, "run_times": {"relaxation_and_ground_state": ["The learned potential PET-OMat, first guess at the structure, which DFT may not use (12 atoms): 11 s on 4 vCPUs (AMD EPYC).", "r²SCAN single point, 2 runs (12 atoms): 13 s (60 k-points, spin-polarised) and 14 s (270 k-points, light settings) on 4 vCPUs (AMD EPYC).", "r²SCAN single point, 22 runs (spin-polarised): from 8 s (12 atoms, 256 k-points, light settings) to 30 s (24 atoms, 144 k-points, light settings) on 16 vCPUs (AMD EPYC), summing to 6.0 min.", "r²SCAN relaxation, 5 runs (12 atoms, 240 k-points, spin-polarised): from 18 s (5 steps) to 31 s (6 steps) on 16 vCPUs (AMD EPYC), summing to 1.9 min.", "r²SCAN single point (12 atoms, 240 k-points, spin-polarised, light settings): 19 s on 16 vCPUs (AMD EPYC).", "r²SCAN single point (12 atoms, 216 k-points, spin-polarised, light settings): 63 s on 4 vCPUs (AMD EPYC).", "r²SCAN single point with band energies (12 atoms, 540 k-points, bands at 246 k-points, spin-polarised): 22 s on 16 vCPUs (Intel Xeon).", "Together these used 2.4 vCPU-hours."]}}